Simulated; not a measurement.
{"formula": "CaLaPd5Sn2", "space_group": "P4/mmm", "property": "plasma frequency and Fermi velocity", "method": {"name": "r²SCAN", "program": "The DFT code and BoltzTraP2 26.3.1", "known_error": "In our tests on 28 metals, its plasma frequencies missed the measured ones by 13% in the median and were mostly too high, most of all in the magnets Fe and FeSn, at 1.7 and 2.6 times the measured."}, "notes": ["BoltzTraP2 interpolated the bands from 1771 irreducible k-points. The sums over the Fermi surface are at 300 K, without spin–orbit coupling. The plasma frequency is Drude's, unscreened. All electrons are taken to have one mean free path λ, which isn't calculated. Correlations that make electrons heavier are left out."], "structure": {"cell": {"a": 4.466, "c": 9.433}, "sites": [["Ca", "1a", 0, 0, 0], ["La", "1b", 0, 0, 0.5], ["Pd", "1d", 0.5, 0.5, 0.5], ["Pd", "4i", 0, 0.5, 0.2926], ["Sn", "2h", 0.5, 0.5, 0.1503]], "relaxed_in": "r²SCAN", "starting_structure": "a calculated one from the Alexandria database"}, "values": {"plasma_frequency_eV": 4.3, "rms_fermi_velocity_1e5_m_per_s": 6.02, "resistivity_times_mean_free_path_1e-16_ohm_m2": 16.9, "lowest_plasma_frequency_eV": 3.57, "highest_plasma_frequency_eV": 4.62, "resistivity_times_mean_free_path_along_best_axis_1e-16_ohm_m2": 14.5, "resistivity_times_mean_free_path_along_worst_axis_1e-16_ohm_m2": 25.3}, "ground_state": {"method": "r²SCAN", "program": "dft", "energy_above_hull_meV_per_atom": 90, "magnetic_order": "none"}, "notes_on_the_results": {"notes": ["The plasma frequency is 4.62 eV in the ab plane and 3.57 along c, with a root mean square of 4.30. On their own k-mesh, these sums have 0.41 states per eV and atom at the Fermi level.", "The resistivity times λ is 14.5 × 10⁻¹⁶ Ω m² in the ab plane and 25.3 along c, with a harmonic mean of 16.9."]}, "run_times": {"this_property": ["r²SCAN single point with band energies (9 atoms, 294 k-points, bands at 50 k-points): 34 s on 4 vCPUs (Intel Xeon).", "r²SCAN single point with band energies, 9 runs (9 atoms, 294 k-points): from 8 s (bands at 126 k-points) to 23 s (bands at 885 k-points) on 16 vCPUs, summing to 2.3 min.", "BoltzTraP2, band interpolation and Boltzmann transport, 5 runs (9 atoms, 5 bands): from 6 s (50 irreducible k-points) to 27 s (1,771 irreducible k-points) on 4 vCPUs (Intel Xeon), summing to 54 s.", "Together these used 43 vCPU-minutes."]}}